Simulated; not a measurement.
{"formula": "K4SnO4", "space_group": "P-1", "property": "point defect", "of": {"defect": "Er on K's site", "site": ["K", "2i", 0.2746, 0.0112, 0.9409]}, "method": {"name": "HSE06 supercell at one k-point, with the atoms held where r²SCAN left them after a search in PBEsol, and corrected for its size, with the 4f electrons of Er held in the core, as many as Er³⁺ has", "program": "VASP 6.6.1, with our DFT code for the band gap and the permittivities, and pydefect 0.10.1 for the correction", "known_error": "This sort of defect wasn't checked systematically, but donors' levels deeper than 0.1 eV were 0.3 eV from measured ones on average, and anion vacancies' 0.5 eV; any level at which the 4f shell of Er gains or loses an electron is missing, and so is any charge that needs one."}, "notes": ["VASP then ran HSE06 on three of the defect's structures and on the perfect cell, with the atoms held. Those are the states that were stable in r²SCAN or might become so, and the hybrid hasn't tested any other charge. The valence-band top is the perfect cell's highest level, moved by r²SCAN's step from its k-point to the true top, and the gap of 4.0 eV is HSE06's by our DFT code. These values leave out spin–orbit coupling, which hardly changes the ground state's gap.", "Only the nearest neighbours are listed, so longer bonds may be left out.", "The remaining notes are on the crystal's structure and ground state.", "The gap in r²SCAN is typically 20 to 30% too narrow, by our tests."], "caution": "Some of these results are doubtful; see the notes after them.", "values": {"host_band_gap_eV": 4.01, "stable_charges": [2, 1, 0], "further_charges_may_be_stable": true, "transition_levels": [{"charges": "+2/+1", "above_valence_band_eV": 3.39, "below_conduction_band_eV": 0.61}, {"charges": "+1/0", "above_valence_band_eV": 3.5, "below_conduction_band_eV": 0.51}]}, "structure": {"cell": {"a": 6.502, "b": 6.516, "c": 9.736, "alpha": 71.77, "beta": 79.76, "gamma": 67.15}, "sites": [["K", "2i", 0.2224, 0.4604, 0.1157], ["K", "2i", 0.2417, 0.2622, 0.5258], ["K", "2i", 0.2573, 0.9129, 0.3314], ["K", "2i", 0.2746, 0.0112, 0.9409], ["Sn", "2i", 0.2785, 0.6549, 0.7467], ["O", "2i", 0.0327, 0.7964, 0.8787], ["O", "2i", 0.1324, 0.66, 0.585], ["O", "2i", 0.4641, 0.3419, 0.8544], ["O", "2i", 0.4679, 0.8468, 0.6921]], "relaxed_in": "r²SCAN", "starting_structure": "a measured one from the Crystallography Open Database"}, "ground_state": {"method": "r²SCAN", "program": "our DFT code", "energy_above_hull_meV_per_atom": 0, "magnetic_order": "none"}, "notes_on_the_results": {"notes": ["Charges from +2 to 0 were calculated, in a supercell of 54 atoms whose images lie 10.7 Å apart. There, at one mean-value k-point, away from Γ, VASP relaxed 13 defect structures with PBEsol, and then, with r²SCAN, the best at each charge that the defect held. A relaxation stops, often at its first step in the second functional, once it is predicted to gain under 4 meV more in the first or 8 meV in the second, and that gain is counted. One that runs out of steps may have up to 50 meV left. The size correction (after Kumagai and Oba) uses a static permittivity of 6.7 to 8.1 by axis. Of three sites it is on the one that is lowest at a charge of +2, by 0.23 and 0.23 eV in PBEsol. Its other charges were started only there, and on another site its levels may differ. Of the four sites that K has, only three were calculated.", "As the Fermi level rises through the gap, the defect's charge goes from +2 to +1, then 0. (+2/+1) lies 3.39 eV above the valence-band top and 0.61 eV below the conduction-band bottom. (+1/0) lies 3.50 eV above the valence-band top and 0.51 eV below the conduction-band bottom. No negative state was found to be stable in the gap.", "Counting from the valence-band top, the study from r²SCAN's energies, in the same gap, has (+2/+1) at 2.50 eV; (+1/0) not settled. That study's energy at a charge of +1 isn't plain r²SCAN's, whose self-interaction tends to spread a carrier. The trapped electron's energy is taken from its orbital, as calculated in the same structure without that carrier. Not all of that study's levels are settled.", "At a charge of +2, it has 5 O at 2.19 to 2.37 Å, where K had 5 O at 2.61 to 2.84 Å, and 2 O atoms have moved 0.6 to 0.7 Å towards the defect's site. At a charge of +1, with one unpaired electron and 79% of the atoms' spin on three O and one Sn, it has 5 O at 2.18 to 2.33 Å, where K had 5 O at 2.61 to 2.84 Å, and 2 O atoms have moved 0.7 to 0.8 Å towards the defect's site. At a charge of 0, it has 5 O at 2.08 to 2.41 Å, where K had 5 O at 2.61 to 2.84 Å, and one O atom has moved 1.0 Å towards the defect's site.", "With self-interaction taken out, the study in r²SCAN traps an electron 1.50 eV from the conduction-band bottom, at a charge of +1. Methods can differ by half an eV or more on such a carrier, even on one structure.", "The 4f electrons of Er are held in the core, so any band edge, level or trapping that they would bring is left out. No run was made at a negative charge, since the search stops where PBEsol shows no level of the defect's own for more electrons, so such a state isn't ruled out.", "The charge +1 is stable by only 0.05 eV, which is within this method's error, so it may not be stable at all. HSE06 often makes so wide a gap too narrow, by a few tenths of an eV or, in the widest, by over 2 eV, so levels may lie further from one edge or both than is given, and one just inside the true gap may be missed."]}, "run_times": {"this_property": ["Our DFT code, r²SCAN single point (18 atoms, 32 k-points): 11 s on 4 vCPUs (AMD EPYC 9R14).", "Our DFT code, HSE06 single point with band energies (18 atoms, 32 k-points, bands at 1 k-point): 6.8 min on 16 vCPUs (AMD EPYC).", "Our DFT code, r²SCAN single point with band energies (18 atoms, 60 k-points, bands at 4 k-points): 9 s on 16 vCPUs (AMD EPYC).", "Our DFT code, r²SCAN DFPT Γ-point phonons, permittivity and Born charges with their ground state (18 atoms, 32 k-points, further k-points of its own for the field's response): 52 s on 16 vCPUs (AMD EPYC).", "pydefect, finite-size charge corrections, 18 runs: 2 to 3 s each on 4 vCPUs, summing to 37 s.", "Its runs, timed or not, include those on the perfect crystal, and the semilocal search for the defect's structures."]}}